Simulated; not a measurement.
{"formula": "Ba2Y(CO3)2F3", "space_group": "Pbcn", "property": "point defect", "of": {"defect": "Y on Ba's site"}, "method": {"name": "HSE06 supercell at one k-point, with the atoms held where r²SCAN left them after a search in PBEsol, and corrected for its size", "program": "VASP 6.6.1, with our DFT code for the band gap and the permittivities, and pydefect 0.10.1 for the correction", "known_error": "This sort of defect wasn't checked systematically, but donors' levels deeper than 0.1 eV were 0.3 eV from measured ones on average, and anion vacancies' 0.5 eV."}, "notes": ["Charges from +1 to −3 were calculated, in a supercell of 112 atoms whose images lie 11.7 Å apart. There, at one mean-value k-point, away from Γ, VASP relaxed 21 defect structures with PBEsol, and then, with r²SCAN, the best at each charge that the defect held. A relaxation stops, often at its first step in the second functional, once it is predicted to gain under 4 meV more in the first or 8 meV in the second, and that gain is counted. One that runs out of steps may have up to 50 meV left. The size correction (after Kumagai and Oba) uses a static permittivity of 7.8 to 9.8 by axis.", "This Y has its usual valence at a charge of +1, so at −1 and −3 the last electrons may be trapped on the host's atoms beside it. Only the nearest neighbours are listed, so longer bonds may be left out.", "The remaining notes are on the crystal's structure and ground state.", "The gap in r²SCAN is typically 20 to 30% too narrow, by our tests."], "caution": "Some of these results are doubtful; see the notes after them.", "structure": {"cell": {"a": 9.467, "b": 6.96, "c": 11.805}, "sites": [["Ba", "8d", 0.1203, 0.2382, 0.0711], ["Y", "4c", 0, 0.7726, 0.25], ["C", "8d", 0.1943, 0.4795, 0.3204], ["O", "8d", 0.0894, 0.4797, 0.8862], ["O", "8d", 0.1876, 0.4562, 0.7176], ["O", "8d", 0.202, 0.1197, 0.8552], ["F", "4c", 0, 0.1003, 0.25], ["F", "8d", 0.0941, 0.1504, 0.578]], "relaxed_in": "r²SCAN", "starting_structure": "a measured one from the Crystallography Open Database"}, "values": {"host_band_gap_eV": 7.36, "stable_charges": [1, -1, -3], "transition_levels": [{"charges": "+1/-1", "above_valence_band_eV": 5.54, "below_conduction_band_eV": 1.82}, {"charges": "-1/-3", "above_valence_band_eV": 6.34, "below_conduction_band_eV": 1.02}]}, "ground_state": {"method": "r²SCAN", "program": "our DFT code", "energy_above_hull_meV_per_atom": 0, "magnetic_order": "none"}, "notes_on_the_results": {"notes": ["VASP then ran HSE06 on five of the defect's structures and on the perfect cell, with the atoms held. Those are the states that were stable in r²SCAN or might become so, and the hybrid hasn't tested any other charge. The valence-band top is the perfect cell's highest level, moved by r²SCAN's step from its k-point to the true top, and the gap of 7.4 eV is HSE06's by our DFT code.", "As the Fermi level rises through the gap, the defect's charge goes from +1 to −1, then −3. (+1/−1) lies 5.54 eV above the valence-band top and 1.82 eV below the conduction-band bottom. It takes more than one electron at once (negative U), and there the charge 0 lies 0.45 eV higher. (−1/−3) lies 6.34 eV above the valence-band top and 1.02 eV below the conduction-band bottom. It takes more than one electron at once (negative U), and there the charge −2 lies 0.19 eV higher.", "Counting from the valence-band top, the study from r²SCAN's energies, in the same gap, has (+1/−1) at 5.49 eV; (−1/−3) at 6.28 eV.", "At a charge of +1, it has 4 F at 2.23 to 2.51 Å and 5 O at 2.42 to 2.74 Å, where Ba had 4 F at 2.58 to 2.81 Å and 5 O at 2.77 to 2.85 Å. At a charge of −1, it has 4 O at 2.21 to 2.78 Å, 2 F at 2.23 to 2.41 Å and 1 C at 2.35 Å, where Ba had 4 F at 2.58 to 2.81 Å and 5 O at 2.77 to 2.85 Å (of which 1 O is now 3.46 Å away and 2 F are now 3.26 to 3.43 Å away), and lies 0.8 Å off the site. At a charge of −3, it has 2 O at 2.20 Å, 2 F at 2.21 to 2.95 Å and 2 C at 2.43 Å, where Ba had 4 F at 2.58 to 2.81 Å and 5 O at 2.77 to 2.85 Å (of which 3 O are now 3.01 to 3.85 Å away and 2 F are now 3.33 to 3.59 Å away), and lies 1.0 Å off the site.", "In the study in r²SCAN, the last electron at a charge of −3 is bound hardly more deeply, if at all, than one that traps itself in the perfect crystal, which gains 1.87 eV with its self-interaction avoided. So it may belong or pass to the host, and that charge may not be stable. HSE06 often makes so wide a gap too narrow, by a few tenths of an eV or, in the widest, by over 2 eV, so levels may lie further from one edge or both than is given, and one just inside the true gap may be missed."]}, "run_times": {"this_property": ["Our DFT code, r²SCAN single point (56 atoms, 12 k-points): 17 s on 4 vCPUs (AMD EPYC 9R45).", "Our DFT code, HSE06 single point with band energies (56 atoms, 8 k-points, bands at 5 k-points): 6.5 min on 32 vCPUs (AMD EPYC).", "Our DFT code, r²SCAN single point with band energies (56 atoms, 45 k-points, bands at 4 k-points): 25 s on 16 vCPUs (AMD EPYC).", "Our DFT code, r²SCAN DFPT Γ-point phonons, permittivity and Born charges with their ground state (56 atoms, 12 k-points, further k-points of its own for the field's response): 4.3 min on 16 vCPUs (AMD EPYC).", "pydefect, finite-size charge corrections, 30 runs: 2 to 4 s each on 4 vCPUs, summing to 79 s.", "Its runs, timed or not, include those on the perfect crystal, and the semilocal search for the defect's structures."]}}